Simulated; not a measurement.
{"material": "Pm-3m NdZn(110) on P6/mmm HfB₂(10-11)", "family": "joints between two conductors", "design": {"substrate": "HfB2", "film": "NdZn", "fit": 1}, "method": "One abrupt interface between two stoichiometric slabs in vacuum, at 0 K, with the film strained to the substrate. Indices are on the axes of each space group's standard setting. Each crystal was relaxed beforehand in r²SCAN+rVV10 in VASP. The learned potential PET-MAD ranked its faces and endings, and with D3 chose the arrangement, and but for magnetic metals and some other magnets set the film's thinning and inner displacements and each slab's far face, which DFT holds as they are. r²SCAN+rVV10 in our DFT code (PAW, 480 eV, dipole correction) relaxed up to 6 Å on each side of the interface, and the same atoms of each slab alone, for up to three pairs of endings. The values are those of the pair with the highest work of separation less the cost of its two cuts, which is the potential's less what the bare slabs gain in DFT.", "check_against_measurements": {"summary": "The works were compared with published values for 30 pairs. The 6 pairs of solid elements, whose values rest on estimated surface energies, were 0.27 J/m² off (root mean square), but the 24 of a metal on a carbide, nitride or boride, mostly measured as liquid drops and then raised by 28% (the median by which the solid metals' calculated surface energies exceed their liquids' measured surface tensions), were 1.3 J/m² too high on average, and their differences hardly beat predicting none (1.15 against 1.26 J/m²). The work functions of 41 faces, nearly all of elements, were 0.31 eV off, and 0.11 eV too low on average. Works between other compounds, and the distance, are unchecked. About a fifth of the library was added after this comparison: most of its magnets, ordered alloys and semimetals, every crystal of over 24 atoms, and those with Pr, Nd or a noble gas.", "properties": {"work of separation": {"bar": "missed, with an error in a change of 1.18 J/m², against a bar of 0.45 and 1.44 for predicting no change", "least_change_taken_as_resolved": "1.45 J/m²"}, "contact potential": {"bar": "missed, with an error in a change of 0.41 eV, against a bar of 0.30 and 0.82 for predicting no change", "least_change_taken_as_resolved": "0.45 eV"}}}, "warnings": ["The 4f electrons of Nd are held in the core, as for a trivalent atom, by pslibrary's PAW files with an added f projector that was set by agreement with VASP.", "Nothing tests how far the two crystals would react in time, or whether this interface could be grown. Other faces, endings or oxygen contents can give very different values."], "caution": "Some of these results are doubtful; see the notes after them.", "substrate": {"formula": "HfB2", "space_group": "P6/mmm", "lattice_lengths_A": [3.133, 3.133, 3.475], "face": "(10-11)", "cells_in_the_ending": 1, "outer_planes_before_relaxing": "B, Hf at 0.4 Å, B at 0.7 Å, B at 2.1 Å", "on_the_relaxed_bare_face": "each element's outermost atom lies at a depth of 0.0 Å for B and 0.2 Å for Hf", "bare_work_function_eV": 4.35}, "film": {"formula": "NdZn", "space_group": "Pm-3m", "lattice_lengths_A": [3.652, 3.652, 3.652], "face": "(110)", "cells_in_the_ending": 1, "outer_planes_before_relaxing": "NdZn, NdZn at 2.6 Å", "on_the_relaxed_bare_face": "each element's outermost atom lies at a depth of 0.0 Å for Nd and 0.2 Å for Zn", "note": "The lattice lengths are the unstrained crystal's, and the bare levels the strained film's.", "bare_work_function_eV": 3.34}, "fit": "3 cells of NdZn(110) on 4 of HfB₂(10-11), with [1-11] along [1-210], in 55.2 Å² and 102 atoms; the film is strained by −0.9% and −1.4% in the plane and +1.4% along its normal", "values": {"work_of_separation_J_per_m2": 2.92, "shortest_distance_across_A": 2.21, "contact_potential_eV": -1.0}, "standard_errors": {}, "definitions": {"work_of_separation_J_per_m2": "The energy to part the interface into two relaxed slabs, with the film still strained.", "shortest_distance_across_A": "The shortest distance between an atom of the substrate and one of the film.", "contact_potential_eV": "The film's work function less the substrate's, on the bare faces that join."}, "search": ["the learned potential PET-MAD, with D3's dispersion, relaxed 32 placings, and has a work of separation of 3.18 J/m² for this one", "HfB₂ ends, before relaxing and in one cell of its face, in B, Hf at 0.4 Å, B at 0.7 Å, B at 2.1 Å", "NdZn ends, before relaxing and in one cell of its face, in NdZn, NdZn at 2.6 Å", "the potential has no spin, and was given La in place of Nd"], "other_endings": [], "bonding": "shortest distance across 2.21 Å (Zn–B, the film's atom first); contacts within 1.17 times their covalent radii and 0.7 Å of both atoms' shortest: Zn–B 9.0 per nm² at 2.21–2.38 Å, Nd–B 12.7 per nm² at 2.64–2.97 Å, Zn–Hf 7.2 per nm² at 2.84–2.94 Å, Nd–Hf 7.2 per nm² at 3.25–3.51 Å", "structure": {"cell_A": [[-6.266, 0.0, 0.0], [0.0, -8.818, 0.0], [0.0, 0.0, 38.4]], "symbols": "B Hf B B Hf B B Hf B B Hf B B Hf B B Hf B B Hf B B Hf B B Hf B B Hf B B Hf B B Hf B B Hf B B Hf B B Hf B B Hf B B Hf B B Hf B B Hf B B Hf B B Hf B B Hf B B Hf B B Hf B Nd Zn Nd Zn Nd Zn Nd Zn Nd Zn Nd Zn Nd Zn Nd Zn Nd Zn Nd Zn Nd Zn Nd Zn Nd Zn Nd Zn Nd Zn", "substrate_atoms": 72, "positions_from_the_learned_potential_A": [[-4.7, -2.13, 6.97], [-3.13, -3.98, 7.23], [-3.13, -1.51, 7.45], [-3.13, -0.36, 8.98], [-4.7, -2.28, 9.37], [-3.13, -4.2, 9.67], [-3.13, -3.08, 11.12], [-3.13, -0.59, 11.47], [-4.7, -2.53, 11.82], [-4.7, -1.41, 13.25], [-3.13, -3.35, 13.6], [-3.13, -0.86, 13.94], [-4.7, -4.16, 15.4], [-4.7, -1.67, 15.7], [-3.14, -3.6, 16.09], [-3.14, -2.44, 17.46], [-4.7, -4.35, 17.91], [-4.72, -1.82, 18.13], [-1.56, -2.13, 6.97], [-6.26, -3.98, 7.23], [-6.26, -1.51, 7.45], [-6.27, -0.36, 8.98], [-1.57, -2.28, 9.37], [-0.0, -4.2, 9.67], [-6.27, -3.08, 11.12], [-0.0, -0.59, 11.47], [-1.57, -2.53, 11.82], [-1.57, -1.41, 13.25], [-0.0, -3.34, 13.6], [-6.26, -0.86, 13.94], [-1.57, -4.16, 15.39], [-1.57, -1.67, 15.7], [-0.0, -3.6, 16.1], [-0.01, -2.45, 17.56], [-1.58, -4.35, 17.88], [-1.59, -1.85, 18.11], [-3.13, -6.54, 6.97], [-1.57, -8.39, 7.23], [-1.56, -5.92, 7.45], [-1.57, -4.77, 8.98], [-3.13, -6.69, 9.37], [-1.57, -8.6, 9.67], [-1.57, -7.49, 11.12], [-1.57, -5.0, 11.47], [-3.13, -6.93, 11.82], [-3.13, -5.82, 13.25], [-1.57, -7.75, 13.59], [-1.57, -5.27, 13.96], [-3.13, -8.56, 15.36], [-3.13, -6.07, 15.74], [-1.57, -7.99, 16.05], [-1.56, -6.86, 17.49], [-3.1, -8.78, 17.79], [-3.12, -6.3, 18.25], [-6.26, -6.54, 6.97], [-4.7, -8.39, 7.23], [-4.7, -5.92, 7.45], [-4.7, -4.77, 8.98], [-0.0, -6.69, 9.37], [-4.7, -8.6, 9.67], [-4.7, -7.49, 11.12], [-4.7, -5.0, 11.47], [-6.27, -6.93, 11.82], [-0.0, -5.82, 13.25], [-4.7, -7.75, 13.59], [-4.7, -5.27, 13.96], [-6.26, -8.55, 15.35], [-6.26, -6.07, 15.73], [-4.69, -8.0, 16.06], [-4.69, -6.89, 17.58], [-0.01, -8.77, 17.77], [-6.25, -6.33, 18.19], [-4.93, -8.09, 31.43], [-1.79, -8.09, 31.02], [-0.77, -6.62, 28.46], [-5.99, -0.73, 28.86], [-4.95, -8.08, 25.87], [-1.82, -8.08, 25.87], [-0.89, -6.83, 22.98], [-5.89, -0.76, 23.29], [-4.64, -7.64, 20.41], [-1.5, -7.32, 19.75], [-0.75, -2.21, 31.43], [-3.88, -2.21, 31.02], [-2.86, -0.74, 28.46], [-1.81, -3.67, 28.86], [-0.78, -2.2, 25.87], [-3.91, -2.2, 25.87], [-2.88, -0.99, 22.87], [-1.83, -3.7, 23.46], [-0.15, -2.1, 20.43], [-3.26, -2.21, 19.75], [-2.84, -5.15, 31.43], [-5.97, -5.15, 31.02], [-4.95, -3.68, 28.46], [-3.9, -6.61, 28.86], [-2.86, -5.14, 25.87], [-6.0, -5.14, 25.87], [-5.16, -3.92, 23.07], [-3.96, -6.84, 23.38], [-3.04, -4.94, 21.07], [-0.03, -5.14, 20.21]], "relaxed_positions_A": [[-4.7, -2.13, 6.97], [-3.13, -3.98, 7.23], [-3.13, -1.51, 7.45], [-3.13, -0.36, 8.98], [-4.7, -2.28, 9.37], [-3.13, -4.2, 9.67], [-3.13, -3.08, 11.12], [-3.13, -0.59, 11.47], [-4.7, -2.53, 11.82], [-4.7, -1.41, 13.25], [-3.14, -3.34, 13.61], [-3.13, -0.84, 13.94], [-4.7, -4.16, 15.42], [-4.7, -1.66, 15.72], [-3.14, -3.59, 16.11], [-3.15, -2.44, 17.49], [-4.7, -4.37, 17.93], [-4.72, -1.84, 18.15], [-1.56, -2.13, 6.97], [-6.26, -3.98, 7.23], [-6.26, -1.51, 7.45], [-6.27, -0.36, 8.98], [-1.57, -2.28, 9.37], [-0.0, -4.2, 9.67], [-6.27, -3.08, 11.12], [0.0, -0.59, 11.47], [-1.57, -2.53, 11.82], [-1.57, -1.41, 13.25], [-0.0, -3.34, 13.61], [-6.27, -0.84, 13.94], [-1.57, -4.15, 15.42], [-1.57, -1.66, 15.72], [0.0, -3.59, 16.13], [-0.01, -2.45, 17.58], [-1.57, -4.36, 17.89], [-1.59, -1.86, 18.12], [-3.13, -6.54, 6.97], [-1.57, -8.39, 7.23], [-1.56, -5.92, 7.45], [-1.57, -4.77, 8.98], [-3.13, -6.69, 9.37], [-1.57, -8.6, 9.67], [-1.57, -7.49, 11.12], [-1.57, -5.0, 11.47], [-3.13, -6.93, 11.82], [-3.13, -5.82, 13.25], [-1.57, -7.74, 13.6], [-1.57, -5.26, 13.96], [-3.13, -8.56, 15.39], [-3.13, -6.07, 15.77], [-1.57, -7.98, 16.08], [-1.56, -6.86, 17.54], [-3.12, -8.79, 17.83], [-3.11, -6.32, 18.28], [-6.26, -6.54, 6.97], [-4.7, -8.39, 7.23], [-4.7, -5.92, 7.45], [-4.7, -4.77, 8.98], [-0.0, -6.69, 9.37], [-4.7, -8.6, 9.67], [-4.7, -7.49, 11.12], [-4.7, -5.0, 11.47], [-6.27, -6.93, 11.82], [0.0, -5.82, 13.25], [-4.7, -7.74, 13.6], [-4.7, -5.26, 13.96], [-6.26, -8.55, 15.37], [-6.26, -6.07, 15.77], [-4.69, -7.98, 16.08], [-4.68, -6.89, 17.61], [-0.0, -8.78, 17.77], [-6.24, -6.34, 18.23], [-4.78, -7.96, 31.2], [-1.65, -7.96, 30.8], [-0.63, -6.49, 28.24], [-5.84, -0.6, 28.64], [-4.81, -7.95, 25.65], [-1.67, -7.95, 25.65], [-0.69, -6.6, 22.99], [-5.74, -0.59, 23.16], [-4.72, -7.61, 20.4], [-1.48, -7.37, 19.81], [-0.61, -2.08, 31.2], [-3.74, -2.08, 30.8], [-2.72, -0.61, 28.24], [-1.67, -3.54, 28.64], [-0.63, -2.07, 25.65], [-3.76, -2.07, 25.65], [-2.69, -0.7, 22.78], [-1.65, -3.51, 23.25], [-0.19, -2.1, 20.35], [-3.27, -2.25, 19.76], [-2.7, -5.02, 31.2], [-5.83, -5.02, 30.8], [-4.81, -3.55, 28.24], [-3.75, -6.48, 28.64], [-2.72, -5.01, 25.65], [-5.85, -5.01, 25.65], [-4.91, -3.65, 22.99], [-3.83, -6.61, 23.25], [-2.9, -4.93, 20.9], [0.03, -5.11, 20.21]], "largest_force_eV_per_A": 0.068}, "notes_on_the_results": {"warnings": ["In the joined cell, through much of the slab of NdZn, some distances between neighbours have changed by about 0.3 Å beyond any strain, so it may no longer have the structure that is named."]}, "run_times": ["structure search with the learned potential PET-MAD and D3 (102 atoms): 183 s on 16 vCPUs (AMD EPYC).", "r²SCAN+rVV10 relaxation of a slab in our DFT code, 3 runs (30 to 102 atoms): 39 to 519 s each on 16 vCPUs (AMD EPYC).", "r²SCAN+rVV10 single point of a slab in our DFT code, 3 runs (30 to 102 atoms): 26 to 414 s each on 16 vCPUs (AMD EPYC)."]}